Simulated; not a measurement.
{"material": "amorphous Y₇₃Hf₂₁Al₆ oxynitride with 40% N", "family": "amorphous high-κ oxides", "design": {"base": "Y", "second": "Al", "second_percent": 6, "third": "Hf", "third_percent": 21, "fourth": null, "fourth_percent": 0, "nitrogen": 40}, "nominal_atomic_percent": {"Al": 2.57, "Hf": 8.98, "N": 22.89, "O": 34.33, "Y": 31.23}, "method": "One cell of this glass, which learned potentials quenched from the melt and DFT then relaxed. One cell's values scatter about the glass's. Springs kept the hot anions from pairing. So fast a quench leaves more disorder than a real glass has, and the composition may really crystallise or unmix. VASP then calculated the cells in r²SCAN+rVV10 at one k-point, without spin. A cell counts as relaxed if no force is over 0.15 eV/Å. A learned potential proposes how the ions follow a strain or a field, and directions in which it slides are pinned. That can leave one cell's modulus a fifth too high. The moduli are Voigt's averages, an upper bound. Neighbours are counted within 1.32 times the cation's usual distance to its three nearest anions, and their means are over the cations. The mean bond length averages each kind of bond's median. The formation energy is from the elements' crystals and molecules, whose runs had their own cutoff and k-meshes, with no correction. The electrons' responses are plain r²SCAN's. The spectrum is of independent electrons on a finer mesh, with the empty bands raised by HSE06's shift. Tauc's line is fitted where α is 30,000 to 200,000 per cm, and no gap is given where it ends well below the cells' lowest transitions. The index is at 633 nm, from ε∞ in a finite field, with that spectrum's dispersion.", "check_against_measurements": {"summary": "Against measurements on dense films and bulk glasses of oxides and oxynitrides, this method's mean error, and its root-mean-square error in a change, were: density 1% low and 5% (45 cases); Young's modulus 18% low and 21% (29 cases); index 1% high and 3% (34 cases); dielectric constant κ 3% low and 37% (76 cases); Tauc gap 13% low and 23% (31 cases, and 1 with no value). Over amorphous materials of all sorts, they were 1% high and 2% for 50 bond lengths, and 1% high and 13% for 53 coordination numbers. No formation energy or thermal conductivity was compared.", "properties": {"density": {"bar": "met", "least_change_taken_as_resolved": "12%"}, "Young's modulus": {"bar": "missed, with an error in a change of 21% (23% among films), against a bar of 11% and 64% for predicting no change", "least_change_taken_as_resolved": "26%"}, "refractive index": {"bar": "missed, with an error in a change of 4.1% among films, against a bar of 3.5% and 19% for predicting no change", "least_change_taken_as_resolved": "7%"}, "dielectric constant κ": {"bar": "missed, with an error in a change of 37% (45% among films), against a bar of 15% and 90% for predicting no change", "least_change_taken_as_resolved": "57%"}, "Tauc gap": {"bar": "missed, with an error in a change of 23%, against a bar of 9% and 39% for predicting no change", "least_change_taken_as_resolved": "26%"}, "mean bond length": {"bar": "missed, with an error in a change of 2.7% among films, against a bar of 2% and 22% for predicting no change", "least_change_taken_as_resolved": "4%"}, "mean coordination number": {"bar": "missed, with an error in a change of 13% (15% among films), against a bar of 10% and 69% for predicting no change", "least_change_taken_as_resolved": "17%"}}}, "atoms_in_the_cell": {"Al": 2, "Hf": 9, "N": 22, "O": 33, "Y": 30}, "density_g_per_cm3": 5.976, "youngs_modulus_gpa": 125.096, "mean_coordination": 5.659, "mean_bond_length_angstrom": 2.258, "formation_energy_ev_per_atom": -2.886, "static_dielectric_constant": 21.731, "refractive_index": 2.277, "tauc_gap_ev": 3.068, "bulk_modulus_gpa": 110.749, "shear_modulus_gpa": 47.683, "electronic_dielectric_constant": 4.874, "hse06_gap_between_levels_at_gamma_ev": 3.059, "failures": [], "structure_from_the_learned_potential": {"cubic_cell_side_angstrom": 11.288, "positions_angstrom": {"Al": [[1.233, 3.639, 1.941], [6.382, 2.975, 0.782]], "Hf": [[9.747, 10.535, 7.4], [6.284, 6.421, 5.062], [1.552, 8.679, 7.155], [7.319, 7.051, 7.942], [7.948, 3.65, 5.589], [1.2, 0.771, 7.219], [4.484, 0.875, 9.648], [9.627, 0.291, 4.612], [2.631, 8.962, 1.452]], "N": [[1.064, 3.213, 8.091], [3.931, 7.401, 0.768], [3.722, 4.853, 9.222], [5.068, 2.084, 11.17], [3.605, 10.504, 0.038], [8.786, 8.664, 8.332], [6.089, 5.505, 6.97], [10.634, 1.143, 6.385], [10.045, 9.686, 5.56], [2.376, 10.591, 2.777], [0.692, 7.277, 8.35], [9.984, 4.464, 5.55], [2.541, 0.997, 8.909], [7.347, 4.839, 4.053], [4.754, 6.082, 3.825], [11.156, 2.597, 2.771], [0.287, 10.235, 8.26], [1.404, 4.721, 0.386], [10.431, 10.78, 2.956], [8.134, 2.958, 0.229], [6.791, 8.684, 0.471], [5.76, 10.787, 8.857]], "O": [[6.145, 2.635, 5.474], [0.343, 0.684, 11.032], [6.662, 2.394, 2.449], [1.939, 10.489, 6.095], [10.567, 6.558, 10.795], [2.233, 2.272, 1.278], [4.404, 1.645, 3.475], [7.793, 10.575, 3.515], [1.651, 4.642, 3.383], [5.117, 11.081, 5.643], [10.478, 3.055, 10.08], [5.067, 2.25, 8.21], [3.278, 7.968, 6.205], [7.378, 7.634, 3.519], [5.641, 7.845, 8.673], [7.847, 3.087, 7.632], [8.535, 2.072, 4.386], [1.722, 7.678, 2.779], [2.909, 5.068, 6.228], [7.468, 5.738, 9.502], [0.72, 7.51, 5.511], [9.653, 5.196, 1.845], [1.029, 8.804, 0.226], [6.178, 8.199, 6.189], [3.044, 9.038, 8.624], [5.605, 4.633, 1.258], [10.166, 7.859, 2.719], [8.632, 0.482, 8.8], [10.064, 5.189, 8.498], [9.279, 10.259, 11.192], [2.21, 1.919, 5.755], [7.953, 11.212, 6.057], [8.427, 6.925, 5.975]], "Y": [[9.138, 4.847, 10.675], [7.884, 9.105, 5.211], [5.923, 6.959, 1.839], [1.353, 2.486, 10.319], [0.516, 3.293, 4.837], [0.643, 0.624, 1.927], [9.147, 6.175, 3.776], [3.651, 5.156, 0.14], [2.623, 6.418, 4.509], [7.587, 9.837, 9.882], [10.156, 3.095, 7.825], [4.83, 8.772, 10.522], [4.737, 9.545, 7.161], [6.133, 4.114, 8.8], [4.017, 6.422, 7.662], [0.319, 9.112, 3.926], [3.158, 3.269, 7.409], [8.669, 9.396, 1.862], [1.776, 10.431, 9.999], [8.916, 3.182, 2.421], [3.205, 0.267, 4.667], [5.291, 3.835, 3.549], [0.842, 5.361, 9.381], [0.268, 6.554, 1.403], [10.444, 6.472, 6.77], [10.628, 8.427, 9.764], [9.439, 1.222, 10.704], [6.78, 1.072, 7.449], [3.92, 0.934, 1.474], [6.471, 0.917, 4.158]]}}, "structure_relaxed_by_dft": {"cubic_cell_side_angstrom": 11.279, "positions_angstrom": {"Al": [[1.233, 3.617, 1.959], [6.385, 2.993, 0.771]], "Hf": [[9.766, 10.557, 7.357], [6.237, 6.437, 5.055], [1.544, 8.687, 7.155], [7.298, 7.07, 7.904], [7.929, 3.667, 5.589], [1.247, 0.853, 7.25], [4.495, 0.903, 9.654], [9.621, 0.303, 4.568], [2.62, 8.928, 1.462]], "N": [[1.052, 3.026, 8.009], [3.926, 7.368, 0.759], [3.572, 4.848, 9.227], [5.037, 2.131, 11.182], [3.593, 10.476, 0.069], [8.788, 8.644, 8.304], [6.047, 5.497, 6.961], [10.646, 1.118, 6.353], [10.031, 9.678, 5.512], [2.355, 10.543, 2.824], [0.705, 7.285, 8.36], [9.964, 4.485, 5.541], [2.569, 0.991, 8.968], [7.321, 4.851, 4.05], [4.72, 6.066, 3.809], [11.139, 2.581, 2.774], [0.309, 10.238, 8.235], [1.392, 4.688, 0.399], [10.411, 10.763, 2.905], [8.131, 2.955, 0.202], [6.793, 8.653, 0.447], [5.743, 10.784, 8.839]], "O": [[6.131, 2.653, 5.458], [0.352, 0.686, 11.015], [6.664, 2.407, 2.434], [2.309, 10.528, 6.372], [10.588, 6.543, 10.781], [2.236, 2.258, 1.304], [4.405, 1.64, 3.476], [7.808, 10.592, 3.499], [1.627, 4.641, 3.386], [5.195, 11.08, 5.633], [10.48, 3.052, 10.051], [5.072, 2.268, 8.211], [3.27, 7.924, 6.2], [7.339, 7.649, 3.521], [5.626, 7.839, 8.663], [7.834, 3.089, 7.624], [8.532, 2.099, 4.395], [1.697, 7.633, 2.775], [2.817, 5.068, 6.259], [7.499, 5.735, 9.444], [0.703, 7.541, 5.525], [9.628, 5.197, 1.843], [1.025, 8.815, 0.244], [6.149, 8.211, 6.193], [3.041, 8.935, 8.675], [5.628, 4.65, 1.23], [10.128, 7.842, 2.683], [8.636, 0.484, 8.761], [10.112, 5.162, 8.471], [9.273, 10.234, 11.154], [2.226, 1.923, 5.716], [7.979, 11.234, 6.031], [8.38, 6.928, 5.972]], "Y": [[9.152, 4.84, 10.641], [7.835, 9.133, 5.207], [5.911, 6.927, 1.823], [1.354, 2.495, 10.322], [0.526, 3.293, 4.86], [0.656, 0.604, 1.917], [9.116, 6.19, 3.784], [3.637, 5.111, 0.161], [2.592, 6.413, 4.524], [7.574, 9.81, 9.852], [10.135, 3.068, 7.799], [4.796, 8.745, 10.502], [4.649, 9.566, 7.142], [6.171, 4.121, 8.765], [3.962, 6.44, 7.696], [0.275, 9.076, 3.864], [3.175, 3.284, 7.41], [8.639, 9.38, 1.846], [1.791, 10.415, 9.997], [8.912, 3.192, 2.42], [3.238, 0.262, 4.688], [5.279, 3.824, 3.546], [0.874, 5.369, 9.37], [0.252, 6.501, 1.422], [10.416, 6.501, 6.775], [10.612, 8.434, 9.79], [9.441, 1.205, 10.68], [6.758, 1.056, 7.411], [3.933, 0.932, 1.484], [6.483, 0.933, 4.141]]}}, "run_times": ["melt and quench on the learned potential PET-MAD-S 1.6 (with VASP's single points, to correct its pressure), 6 runs (96 to 105 atoms): 7,631 to 12,032 s each on 4 vCPUs (AMD EPYC).", "r²SCAN+rVV10 relaxation in VASP, 6 runs (96 to 105 atoms): 214 to 755 s each on 16 vCPUs (AMD EPYC).", "r²SCAN response to a field in VASP, 4 runs (96 to 105 atoms): 1,015 to 3,141 s each on 16 vCPUs (AMD EPYC, Intel Xeon).", "r²SCAN+rVV10 force constants in VASP, 4 runs (96 to 105 atoms): 339 to 769 s each on 16 vCPUs (AMD EPYC, Intel Xeon).", "r²SCAN+rVV10 elastic constants in VASP, 6 runs (96 to 105 atoms): 941 to 1,404 s each on 16 vCPUs (AMD EPYC, Intel Xeon).", "HSE06 levels in VASP, 4 runs (96 to 105 atoms): 258 to 460 s each on 16 vCPUs (AMD EPYC, Intel Xeon).", "r²SCAN optical spectrum in VASP, 4 runs (96 to 105 atoms): 550 to 980 s each on 16 vCPUs (AMD EPYC, Intel Xeon)."]}